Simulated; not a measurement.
{"formula": "LiIn", "space_group": "Fd-3m", "property": "the elastic constants, and the bulk, shear and Young's moduli", "method": {"name": "small strains, starting from the crystal as relaxed in optB86b-vdW", "program": "VASP 6.6.1", "run_in": "optB86b-vdW", "as_run": ["VASP strained the relaxed crystal, in optB86b-vdW."], "in_general": "The cell is strained slightly along each independent direction, its atoms are relaxed, and the elastic constants are read from the stresses, in the ground state's own method and magnetic order. The moduli are Hill's means for a dense polycrystal at 0 K. They say how a perfect crystal gives at first, and nothing of when it yields or breaks. Our DFT code, VASP or ABINIT gives the forces and stresses, and our own scripts fit the constants to them. Outside our DFT code they also relax the atoms, and they correct VASP's stress for its cutoff."}, "notes": ["VASP strained the relaxed crystal, in optB86b-vdW."], "caution": "Some of these results are doubtful; see the notes after them.", "values": {"bulk_modulus_in_GPa": 35, "shear_modulus_in_GPa": 11, "Young's_modulus_in_GPa": 29}, "structure": {"origin_choice": 2, "cell": {"a": 6.836}, "sites": [["Li", "8a", 0.125, 0.125, 0.125], ["In", "8b", 0.375, 0.375, 0.375]], "relaxed_in": "optB86b-vdW", "starting_structure": "a measured one from the Crystallography Open Database"}, "notes_on_the_results": {"notes": ["Elastic constants in GPa (atoms relaxed under strains of about 2%): C₁₁ = 37.7, C₁₂ = 34.3, C₄₄ = 27.7.", "A polycrystal, by Hill's mean: bulk modulus 35.4 GPa, shear modulus 10.6 GPa, Young's modulus 29.0 GPa, Poisson's ratio 0.36. The crystal is so anisotropic that the mean is only a rough guide, since Reuss's and Voigt's bounds put the shear modulus between 3.9 and 17.3 GPa."]}, "run_times": {"this_calculation": ["The learned potential PET-OMat, finite-difference Hessian to precondition DFT's relaxation, 2 runs (4 atoms): 8 to 9 s each on 4 vCPUs (AMD EPYC).", "VASP, optB86b-vdW relaxation in a fixed cell for the elastic constants, 2 runs (4 atoms, 15×15×15 k-mesh, 3 steps): 4.4 to 4.5 min each on 16 vCPUs (AMD EPYC).", "Together these used 2.4 vCPU-hours."]}}